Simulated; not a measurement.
{"material": "amorphous SiO₂/largely crystalline HfO₂ with an oxide layer of 50% Al and 50% Na", "family": "dipole layers between amorphous silica and largely crystalline hafnia", "design": {"dopant": "Na", "codopant": "Al", "share": 50}, "added_cations_1e14_per_cm2": {"Al": 3.63, "Na": 3.63}, "method": "Learned potentials made this structure. NEP89 quenched the two films, and PET-MAD relaxed them, and then, with every mass set to 25 u, melted the middle of the stack at 5000 K, held it at 3200 K for 4.5 ps, cooled it to 1400 K in 9 ps and then to 100 K, and relaxed it. r²SCAN at 500 eV (PAW, Γ point, dipole correction) then relaxed it for up to 12 steps, towards 0.12 eV/Å. Atoms tagged 0 stayed where the potentials put them, and those tagged 2 moved as one body. The undoped stacks' and crystalline oxides' values were calculated beforehand in the DFT code, with the same PAW files. A threshold shift is the vacuum step of a blank, which is the same stack with a layer of HfO₂, less this stack's.", "check_against_measurements": "This method missed its check: for six elements, differences between mean shifts were 0.32 V off, where 0.25 was allowed and predicting no change gives 0.44. That supports a large change's direction, and not its size. The other quantities are unchecked. Measured with Al alone, in other stacks: +40 mV for each 10¹⁴/cm² (Suarez-Segovia et al., IEEE Electron Device Letters), and +0.12 V for 0.56 nm of its oxide (Zheng et al., IEEE Transactions on Electron Devices, 2022). No measured shift was compared for Na.", "limits": "There is no silicon channel, gate metal or fixed charge, and the layer was put at the interface by hand. The potentials have no explicit long-range electrostatics. PET-MAD's energies favour large dipoles more than r²SCAN's do, so it probably exaggerates differences between layers. The slab's free faces can set its gap. The melt's height is fixed by an assumed volume for each oxide, which the added thickness mostly repeats.", "note": "This is one small glass. Its step scatters from glass to glass by 0.6 to 1.2 V, depending on the layer, so only the mean of many is a prediction. A state's shares are as the DFT code divides it among the atoms, and another division would give other shares.", "zero_of_the_shifts": "The blank only adds HfO₂ to HfO₂, which should shift nothing, yet its vacuum step lies 0.26 ± 0.05 V from that of the stack with no layer, for an unknown cause. So the zero of these shifts is unsure by about that much, and those from the blank were mostly more negative than the measured ones.", "threshold_shift_of_all_cells_V": {"mean": -0.811, "standard_error": 0.077, "cells": 125, "mean_from_the_stack_with_no_layer": -0.545}, "r2SCAN": {"vacuum_step_hafnia_less_silica_eV": -2.076, "slab_gap_eV": 2.825, "highest_filled_state_shares": {"O": 0.95, "Si": 0.04, "Hf": 0.0, "Na": 0.02, "Al": 0.0}, "lowest_empty_state_shares": {"O": 0.38, "Si": 0.0, "Hf": 0.62, "Na": 0.0, "Al": 0.0}, "threshold_shift_V": 0.468, "largest_force_left_eV_per_angstrom": 0.116, "dopants": {"Al": {"effective_coordination_number": 4.08, "oxygen_bond_angstrom": 1.776, "share_of_its_oxygens_on_Si": 0.36, "share_of_its_oxygens_on_Hf": 0.57}, "Na": {"effective_coordination_number": 3.64, "oxygen_bond_angstrom": 2.312, "share_of_its_oxygens_on_Si": 0.77, "share_of_its_oxygens_on_Hf": 0.15}}, "Si_O_Si_bridges": 43, "oxygens_on_one_Si": 10, "O_O_bonds": 0}, "structure_from_the_learned_potentials": {"cell_angstrom": [10.5, 10.5, 28.0], "elements": "O O O Si O Si O Si O O O Si Si O Si O Si O O Si O O O Si Si O O O Si Si O Si O Si O Si O Si O Si O O Si O Si O O O O Si O O O O O O O O O O Si O Si O Si O O O O O Si O Hf Hf O Hf O O O O O O Hf O Hf Hf O Hf O Hf O O O O O Hf Hf Hf O O Hf O Hf O O O O Hf Hf O O O Hf O O O Hf O O Hf O O O Hf O O O O O O Hf O Hf O O O Hf O O Hf O O Hf O Na Al O O O O O Na Al Na O Na Al Al O O", "tags": "1110100110100011111010010000001110010101011001001011010100111100100011102221121221221211112211121112121211212121221211222122212121112122121212211111111111111111", "positions_angstrom": [[2.72, 5.737, 9.841], [4.51, 0.676, 9.739], [6.276, 8.577, 9.641], [3.048, 6.274, 8.392], [5.892, 6.041, 10.049], [3.704, 4.766, 5.926], [3.866, 1.414, 7.437], [6.246, 8.941, 11.223], [7.634, 9.803, 11.455], [5.513, 8.206, 5.312], [5.478, 5.042, 12.485], [8.765, 9.824, 6.244], [5.03, 0.634, 8.254], [2.208, 0.648, 5.488], [3.602, 10.484, 10.867], [4.772, 9.58, 11.591], [5.647, 7.261, 8.945], [10.048, 10.39, 12.466], [8.426, 1.568, 9.773], [8.962, 6.721, 6.436], [6.236, 7.599, 12.118], [8.94, 5.704, 7.715], [10.147, 10.12, 5.4], [3.917, 7.246, 15.144], [7.987, 1.631, 8.231], [7.657, 6.452, 5.465], [0.04, 3.918, 8.872], [5.44, 9.821, 7.362], [5.764, 9.775, 5.755], [8.961, 4.293, 8.512], [3.196, 1.085, 11.972], [9.04, 6.698, 12.702], [0.847, 1.422, 9.23], [3.611, 1.467, 5.836], [2.461, 5.691, 5.323], [6.415, 6.054, 11.636], [8.666, 0.412, 7.434], [8.314, 2.84, 10.827], [1.766, 6.825, 7.57], [0.951, 10.288, 9.141], [6.324, 6.992, 7.509], [8.073, 4.169, 9.845], [2.429, 2.475, 12.349], [6.371, 1.542, 8.304], [6.106, 6.777, 5.904], [9.407, 7.928, 11.695], [8.414, 3.063, 7.582], [5.112, 5.533, 5.5], [2.289, 9.874, 10.075], [1.471, 6.856, 5.961], [8.462, 6.969, 14.187], [10.125, 9.674, 9.902], [4.819, 0.511, 5.16], [5.151, 4.088, 15.124], [8.879, 8.308, 6.84], [3.464, 3.556, 13.015], [3.632, 4.993, 7.547], [3.628, 3.132, 5.514], [0.422, 7.592, 15.48], [9.949, 2.903, 11.184], [9.327, 9.505, 11.354], [7.98, 5.753, 11.868], [1.202, 9.896, 5.906], [1.726, 8.403, 5.427], [4.495, 4.628, 13.728], [1.096, 9.805, 7.511], [4.09, 7.516, 8.59], [7.354, 10.024, 5.428], [7.345, 2.715, 12.017], [1.955, 3.131, 10.884], [0.578, 2.843, 10.003], [10.402, 6.494, 5.694], [4.108, 9.383, 22.406], [9.364, 9.378, 22.418], [5.254, 0.63, 22.84], [3.009, 9.198, 18.729], [1.75, 4.117, 19.204], [0.328, 2.378, 21.022], [9.096, 1.796, 14.239], [5.58, 5.882, 21.021], [5.25, 4.133, 22.835], [4.121, 4.342, 18.355], [4.104, 5.88, 22.406], [8.11, 2.378, 20.835], [5.967, 0.541, 17.193], [1.445, 0.63, 21.304], [4.616, 2.052, 17.56], [0.21, 7.559, 17.558], [1.211, 2.156, 13.31], [8.104, 5.89, 18.653], [0.331, 9.38, 21.023], [8.105, 5.882, 20.835], [2.002, 0.61, 19.019], [9.444, 4.141, 18.638], [4.218, 7.56, 18.988], [1.44, 7.629, 21.3], [5.65, 4.004, 17.079], [2.958, 2.554, 18.666], [6.926, 7.605, 19.18], [2.814, 0.635, 22.779], [0.446, 0.552, 17.42], [0.007, 7.624, 22.833], [2.927, 5.945, 18.615], [5.25, 7.63, 22.837], [7.011, 9.243, 17.282], [9.404, 7.569, 19.101], [8.068, 0.63, 22.797], [5.609, 7.729, 17.391], [4.105, 2.38, 22.408], [4.496, 9.696, 17.51], [2.853, 5.876, 20.817], [1.729, 9.238, 17.141], [1.441, 4.128, 21.301], [2.859, 9.391, 20.818], [7.211, 2.698, 16.986], [5.585, 9.383, 21.027], [8.368, 2.409, 18.753], [6.849, 0.777, 15.467], [2.81, 4.131, 22.774], [9.362, 2.376, 22.418], [0.325, 5.877, 21.018], [9.235, 6.251, 16.947], [8.065, 7.631, 22.791], [6.696, 4.131, 21.317], [0.007, 4.127, 22.836], [6.966, 0.722, 19.025], [2.858, 2.378, 20.817], [9.6, 0.689, 19.023], [2.811, 7.632, 22.769], [9.554, 2.027, 16.911], [8.363, 9.342, 18.765], [3.699, 6.707, 16.725], [9.359, 5.876, 22.417], [9.737, 9.394, 17.285], [8.064, 4.129, 22.791], [8.114, 9.388, 20.836], [0.316, 4.065, 17.156], [0.011, 0.627, 22.838], [1.647, 7.647, 19.162], [6.7, 0.631, 21.321], [2.936, 8.429, 14.664], [5.584, 2.38, 21.028], [6.695, 7.631, 21.318], [1.591, 2.423, 17.188], [1.824, 6.086, 11.848], [0.031, 0.935, 13.78], [6.944, 4.054, 19.17], [6.491, 5.832, 17.305], [0.715, 0.079, 15.203], [1.34, 5.789, 17.371], [5.419, 7.781, 15.375], [9.846, 3.715, 13.294], [1.469, 8.986, 15.335], [4.161, 4.049, 10.033], [10.23, 4.502, 15.385], [7.144, 0.893, 13.158], [8.225, 1.854, 15.685], [9.838, 6.226, 15.025], [3.676, 5.997, 14.093], [10.404, 5.921, 13.111]]}, "structure_after_r2SCAN": {"cell_angstrom": [10.5, 10.5, 28.0], "elements": "O O O Si O Si O Si O O O Si Si O Si O Si O O Si O O O Si Si O O O Si Si O Si O Si O Si O Si O Si O O Si O Si O O O O Si O O O O O O O O O O Si O Si O Si O O O O O Si O Hf Hf O Hf O O O O O O Hf O Hf Hf O Hf O Hf O O O O O Hf Hf Hf O O Hf O Hf O O O O Hf Hf O O O Hf O O O Hf O O Hf O O O Hf O O O O O O Hf O Hf O O O Hf O O Hf O O Hf O Na Al O O O O O Na Al Na O Na Al Al O O", "tags": "1110100110100011111010010000001110010101011001001011010100111100100011102221121221221211112211121112121211212121221211222122212121112122121212211111111111111111", "positions_angstrom": [[2.716, 5.743, 9.84], [4.494, 0.673, 9.736], [6.272, 8.567, 9.621], [3.048, 6.274, 8.392], [5.874, 6.014, 9.999], [3.704, 4.766, 5.926], [3.866, 1.414, 7.437], [6.215, 8.92, 11.196], [7.599, 9.792, 11.418], [5.513, 8.206, 5.312], [5.427, 5.024, 12.411], [8.765, 9.824, 6.244], [5.03, 0.634, 8.254], [2.208, 0.648, 5.488], [3.575, 10.462, 10.841], [4.738, 9.551, 11.564], [5.64, 7.254, 8.927], [10.046, 10.338, 12.36], [8.412, 1.55, 9.775], [8.962, 6.721, 6.436], [6.196, 7.57, 12.073], [8.94, 5.704, 7.715], [10.147, 10.12, 5.4], [3.792, 7.272, 14.936], [7.987, 1.631, 8.231], [7.657, 6.452, 5.465], [0.04, 3.918, 8.872], [5.44, 9.821, 7.362], [5.764, 9.775, 5.755], [8.961, 4.293, 8.512], [3.159, 1.054, 11.952], [8.97, 6.71, 12.587], [0.808, 1.406, 9.215], [3.611, 1.467, 5.836], [2.461, 5.691, 5.323], [6.374, 6.03, 11.578], [8.666, 0.412, 7.434], [8.283, 2.836, 10.802], [1.766, 6.825, 7.57], [0.93, 10.279, 9.111], [6.324, 6.992, 7.509], [8.06, 4.16, 9.827], [2.393, 2.452, 12.286], [6.371, 1.542, 8.304], [6.106, 6.777, 5.904], [9.337, 7.899, 11.544], [8.414, 3.063, 7.582], [5.112, 5.533, 5.5], [2.261, 9.86, 10.055], [1.471, 6.856, 5.961], [8.381, 7.024, 14.054], [10.09, 9.648, 9.818], [4.819, 0.511, 5.16], [5.069, 4.119, 15.023], [8.879, 8.308, 6.84], [3.434, 3.513, 12.951], [3.632, 4.993, 7.547], [3.628, 3.132, 5.514], [0.338, 7.619, 15.304], [9.919, 2.885, 11.163], [9.279, 9.485, 11.252], [7.932, 5.712, 11.809], [1.202, 9.896, 5.906], [1.726, 8.403, 5.427], [4.417, 4.63, 13.621], [1.096, 9.805, 7.511], [4.09, 7.516, 8.59], [7.354, 10.024, 5.428], [7.264, 2.744, 11.955], [1.942, 3.108, 10.832], [0.554, 2.826, 9.981], [10.402, 6.494, 5.694], [4.005, 9.4, 22.184], [9.262, 9.395, 22.197], [5.151, 0.647, 22.618], [2.916, 9.213, 18.511], [1.629, 4.12, 18.985], [0.225, 2.395, 20.8], [9.017, 1.817, 14.049], [5.477, 5.899, 20.8], [5.148, 4.15, 22.614], [3.987, 4.37, 18.142], [4.001, 5.897, 22.184], [8.007, 2.395, 20.614], [5.867, 0.555, 16.97], [1.342, 0.647, 21.082], [4.548, 2.073, 17.421], [0.105, 7.593, 17.369], [1.158, 2.162, 13.233], [8.006, 5.926, 18.434], [0.228, 9.397, 20.801], [8.003, 5.899, 20.613], [1.901, 0.624, 18.812], [9.33, 4.168, 18.43], [4.118, 7.577, 18.786], [1.337, 7.646, 21.078], [5.578, 4.016, 16.955], [2.862, 2.569, 18.453], [6.82, 7.641, 18.965], [2.711, 0.652, 22.557], [0.361, 0.566, 17.21], [-0.096, 7.642, 22.612], [2.814, 5.975, 18.399], [5.147, 7.648, 22.615], [6.91, 9.264, 17.062], [9.299, 7.595, 18.915], [7.966, 0.648, 22.575], [5.502, 7.755, 17.177], [4.002, 2.397, 22.186], [4.391, 9.72, 17.291], [2.75, 5.894, 20.595], [1.642, 9.25, 16.931], [1.339, 4.145, 21.079], [2.756, 9.408, 20.597], [7.134, 2.713, 16.78], [5.482, 9.4, 20.805], [8.277, 2.419, 18.537], [6.754, 0.809, 15.259], [2.708, 4.148, 22.553], [9.259, 2.393, 22.196], [0.222, 5.894, 20.796], [9.11, 6.318, 16.752], [7.962, 7.648, 22.57], [6.593, 4.148, 21.096], [-0.096, 4.144, 22.614], [6.866, 0.738, 18.806], [2.755, 2.395, 20.596], [9.51, 0.718, 18.823], [2.708, 7.649, 22.547], [9.466, 2.046, 16.713], [8.255, 9.366, 18.547], [3.543, 6.8, 16.53], [9.257, 5.893, 22.195], [9.642, 9.419, 17.096], [7.961, 4.146, 22.57], [8.011, 9.405, 20.614], [0.231, 4.055, 16.982], [-0.091, 0.644, 22.617], [1.542, 7.677, 18.953], [6.597, 0.648, 21.099], [2.82, 8.448, 14.416], [5.482, 2.397, 20.806], [6.592, 7.648, 21.096], [1.521, 2.428, 16.969], [1.722, 6.23, 11.73], [-0.051, 0.954, 13.625], [6.818, 4.063, 18.947], [6.38, 5.865, 17.121], [0.618, 0.101, 15.05], [1.216, 5.805, 17.181], [5.304, 7.781, 15.162], [9.807, 3.762, 13.195], [1.372, 9.009, 15.131], [4.153, 4.055, 10.006], [10.093, 4.528, 15.253], [7.026, 0.886, 13.009], [8.135, 1.884, 15.478], [9.749, 6.257, 14.872], [3.558, 5.985, 13.939], [10.341, 5.955, 13.02]]}, "run_times": ["melt and quench of 2 cells with the learned potential PET-MAD, 64 runs (160 atoms): 2,497 to 6,176 s each on 4 vCPUs (AMD EPYC, Intel Xeon).", "r²SCAN relaxation, 125 runs (160 atoms): 102 to 936 s each on 16 vCPUs (AMD EPYC, Intel Xeon).", "HSE06 single point, 4 runs (160 atoms): 386 to 855 s each on 16 vCPUs (AMD EPYC, Intel Xeon)."]}